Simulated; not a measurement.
{"material": "C2/c Cu₆Sn₅(001) on P6/mmm TaB₂(10-11)", "family": "joints between two conductors", "design": {"substrate": "TaB2", "film": "Cu6Sn5", "fit": 1}, "method": "One abrupt interface between two stoichiometric slabs in vacuum, at 0 K, with the film strained to the substrate. Indices are on the axes of each space group's standard setting. Each crystal was relaxed beforehand in r²SCAN+rVV10 in VASP. The learned potential PET-MAD ranked its faces and endings, and with D3 chose the arrangement, and but for magnetic metals and some other magnets set the film's thinning and inner displacements and each slab's far face, which DFT holds as they are. r²SCAN+rVV10 in our DFT code (PAW, 480 eV, dipole correction) relaxed up to 6 Å on each side of the interface, and the same atoms of each slab alone, for up to three pairs of endings. The values are those of the pair with the highest work of separation less the cost of its two cuts, which is the potential's less what the bare slabs gain in DFT.", "check_against_measurements": {"summary": "The works were compared with published values for 30 pairs. The 6 pairs of solid elements, whose values rest on estimated surface energies, were 0.27 J/m² off (root mean square), but the 24 of a metal on a carbide, nitride or boride, mostly measured as liquid drops and then raised by 28% (the median by which the solid metals' calculated surface energies exceed their liquids' measured surface tensions), were 1.3 J/m² too high on average, and their differences hardly beat predicting none (1.15 against 1.26 J/m²). The work functions of 41 faces, nearly all of elements, were 0.31 eV off, and 0.11 eV too low on average. Works between other compounds, and the distance, are unchecked. About a fifth of the library was added after this comparison: most of its magnets, ordered alloys and semimetals, every crystal of over 24 atoms, and those with Pr, Nd or a noble gas.", "properties": {"work of separation": {"bar": "missed, with an error in a change of 1.18 J/m², against a bar of 0.45 and 1.44 for predicting no change", "least_change_taken_as_resolved": "1.45 J/m²"}, "contact potential": {"bar": "missed, with an error in a change of 0.41 eV, against a bar of 0.30 and 0.82 for predicting no change", "least_change_taken_as_resolved": "0.45 eV"}}}, "warnings": ["Nothing tests how far the two crystals would react in time, or whether this interface could be grown. Other faces, endings or oxygen contents can give very different values."], "caution": "Some of these results are doubtful; see the notes after them.", "substrate": {"formula": "TaB2", "space_group": "P6/mmm", "lattice_lengths_A": [3.082, 3.082, 3.31], "face": "(10-11)", "cells_in_the_ending": 1, "outer_planes_before_relaxing": "B, Ta at 0.3 Å, B at 0.7 Å, B at 2.1 Å", "on_the_relaxed_bare_face": "each element's outermost atom lies at a depth of 0.0 Å for B and 0.4 Å for Ta", "bare_work_function_eV": 4.49}, "film": {"formula": "Cu6Sn5", "space_group": "C2/c", "lattice_lengths_A": [10.944, 7.237, 9.824], "face": "(001)", "cells_in_the_ending": 1, "outer_planes_before_relaxing": "Cu, Sn at 0.3 Å, Cu at 0.9 Å, CuSn at 1.4 Å", "on_the_relaxed_bare_face": "each element's outermost atom lies at a depth of 0.0 Å for Sn and 0.3 Å for Cu", "note": "The lattice lengths are the unstrained crystal's, and the bare levels the strained film's.", "bare_work_function_eV": 4.48}, "fit": "2 cells of Cu₆Sn₅(001) on 6 of TaB₂(10-11), with [1-10] along [01-1-1], in 78.6 Å² and 174 atoms; the film is strained by +3.9% and −4.5% in the plane and +0.7% along its normal", "values": {"work_of_separation_J_per_m2": 2.1, "shortest_distance_across_A": 2.06, "contact_potential_eV": -0.0}, "standard_errors": {}, "definitions": {"work_of_separation_J_per_m2": "The energy to part the interface into two relaxed slabs, with the film still strained.", "shortest_distance_across_A": "The shortest distance between an atom of the substrate and one of the film.", "contact_potential_eV": "The film's work function less the substrate's, on the bare faces that join."}, "search": ["the learned potential PET-MAD, with D3's dispersion, relaxed 48 placings of 3 pairs of endings, and has a work of separation of 2.53 J/m² for this one", "TaB₂ ends, before relaxing and in one cell of its face, in B, Ta at 0.3 Å, B at 0.7 Å, B at 2.1 Å", "Cu₆Sn₅ ends, before relaxing and in one cell of its face, in Cu, Sn at 0.3 Å, Cu at 0.9 Å, CuSn at 1.4 Å"], "other_endings": ["in the same DFT with Cu₆Sn₅ ending in Cu, CuSn at 0.9 Å, Sn at 1.3 Å, Cu at 2.1 Å, which ranks 0.23 J/m² behind: contact potential −0.09 eV and work of separation 1.92 J/m², with a bare work function of 4.40 eV for Cu₆Sn₅ and Cu–B nearest across (its joined cell's furthest atom, of Cu, moved 0.92 Å)", "in the same DFT with Cu₆Sn₅ ending in CuSn, Sn at 0.6 Å, Cu at 1.3 Å, Sn at 1.7 Å, which ranks 0.43 J/m² behind: contact potential +0.04 eV and work of separation 1.67 J/m², with a bare work function of 4.52 eV for Cu₆Sn₅ and Cu–B nearest across (its joined cell's furthest atom, of Cu, moved 1.33 Å; less sure, for a rearranged joined cell)"], "bonding": "shortest distance across 2.06 Å (Cu–B, the film's atom first); contacts within 1.17 times their covalent radii and 0.7 Å of both atoms' shortest: Cu–B 15.3 per nm² at 2.06–2.26 Å, Sn–B 1.3 per nm² at 2.42 Å, Cu–Ta 5.1 per nm² at 2.70–2.80 Å, Sn–Ta 6.4 per nm² at 2.84–3.36 Å", "structure": {"cell_A": [[-4.623, 4.252, 0.0], [-9.246, -8.505, 0.0], [0.0, 0.0, 40.32]], "symbols": "B Ta B B Ta B B Ta B B Ta B B Ta B B Ta B B Ta B B Ta B B Ta B B Ta B B Ta B B Ta B B Ta B B Ta B B Ta B B Ta B B Ta B B Ta B B Ta B B Ta B B Ta B B Ta B B Ta B B Ta B B Ta B B Ta B B Ta B B Ta B B Ta B B Ta B B Ta B B Ta B B Ta B B Ta B B Ta B B Ta B Sn Cu Sn Cu Sn Cu Cu Sn Cu Sn Cu Sn Cu Sn Cu Sn Cu Cu Sn Cu Sn Cu Sn Cu Sn Cu Sn Cu Cu Sn Cu Sn Cu Sn Cu Sn Cu Sn Cu Cu Sn Cu Sn Cu Sn Cu Sn Cu Sn Cu Cu Sn Cu Sn Cu Sn Cu Sn Cu Sn Cu Cu Sn Cu Sn Cu", "substrate_atoms": 108, "positions_from_the_learned_potential_A": [[-10.79, -2.41, 7.07], [-9.24, -4.19, 7.48], [-9.24, -1.76, 7.35], [-9.24, -0.67, 9.12], [-10.79, -2.48, 9.47], [-6.16, -4.33, 9.79], [-9.25, -3.18, 11.19], [-9.25, -0.77, 11.53], [-10.79, -2.62, 11.88], [-10.79, -1.5, 13.26], [-9.24, -3.35, 13.6], [-9.24, -0.95, 13.95], [-10.79, -4.06, 15.32], [-10.78, -1.66, 15.68], [-9.24, -3.48, 16.02], [-9.24, -2.38, 17.53], [-10.8, -4.19, 17.65], [-10.77, -1.8, 18.08], [-7.7, -2.41, 7.07], [-6.16, -4.19, 7.48], [-6.16, -1.76, 7.35], [-6.16, -0.67, 9.12], [-7.7, -2.48, 9.47], [-7.7, -0.07, 9.79], [-6.16, -3.18, 11.19], [-6.16, -0.77, 11.53], [-7.7, -2.62, 11.88], [-7.7, -1.5, 13.26], [-6.16, -3.35, 13.6], [-6.16, -0.95, 13.96], [-7.7, -4.07, 15.34], [-7.7, -1.66, 15.68], [-6.16, -3.5, 16.02], [-6.16, -2.37, 17.41], [-7.72, -4.21, 17.7], [-7.7, -1.82, 18.09], [-4.62, -2.41, 7.07], [-7.7, 0.06, 7.48], [-3.08, -1.76, 7.35], [-3.08, -0.67, 9.12], [-4.62, -2.48, 9.47], [-4.62, -0.07, 9.79], [-7.7, 1.07, 11.19], [-3.08, -0.77, 11.53], [-4.62, -2.62, 11.88], [-4.62, -1.5, 13.26], [-7.7, 0.9, 13.61], [-3.08, -0.95, 13.95], [-4.62, -4.07, 15.34], [-4.62, -1.66, 15.69], [-7.7, 0.76, 16.04], [-3.08, -2.4, 17.54], [-4.61, -4.21, 17.7], [-4.61, -1.82, 18.13], [-6.16, 1.84, 7.07], [-4.62, 0.06, 7.48], [-4.62, 2.49, 7.35], [-4.62, 3.59, 9.12], [-6.16, 1.77, 9.47], [-1.54, -0.07, 9.79], [-4.62, 1.07, 11.19], [-4.62, 3.48, 11.53], [-6.16, 1.63, 11.88], [-6.16, 2.75, 13.26], [-4.63, 0.9, 13.6], [-4.62, 3.31, 13.96], [-6.17, 0.18, 15.35], [-6.17, 2.6, 15.67], [-4.63, 0.76, 16.02], [-4.62, 1.9, 17.39], [-6.16, 0.04, 17.73], [-6.16, 2.44, 18.04], [-3.08, 1.84, 7.07], [-1.54, 0.06, 7.48], [-10.79, -6.01, 7.35], [-10.79, -4.92, 9.12], [-3.08, 1.77, 9.47], [-12.33, -4.33, 9.79], [-1.54, 1.07, 11.19], [-10.79, -5.02, 11.53], [-3.08, 1.63, 11.88], [-3.08, 2.75, 13.26], [-1.54, 0.9, 13.6], [-10.79, -5.2, 13.94], [-3.08, 0.19, 15.33], [-3.08, 2.6, 15.68], [-1.55, 0.77, 16.03], [-10.79, -6.63, 17.54], [-3.1, 0.04, 17.68], [-3.07, 2.46, 18.1], [-9.24, -6.67, 7.07], [-12.33, -4.19, 7.48], [-7.7, -6.01, 7.35], [-7.7, -4.92, 9.12], [-9.24, -6.73, 9.47], [-9.25, -4.33, 9.79], [-12.33, -3.18, 11.19], [-7.7, -5.02, 11.53], [-9.25, -6.87, 11.88], [-9.25, -5.76, 13.26], [-12.33, -3.35, 13.6], [-7.7, -5.2, 13.96], [-9.26, -8.32, 15.35], [-9.25, -5.91, 15.66], [-12.34, -3.49, 16.01], [-7.71, -6.59, 17.39], [-9.25, -8.44, 17.72], [-9.26, -6.04, 18.03], [-2.72, -1.94, 33.25], [-4.59, -3.78, 32.81], [-4.4, 0.82, 32.88], [-1.85, 0.31, 31.97], [-6.13, -1.94, 31.83], [-5.76, 2.37, 31.05], [-5.65, -4.45, 30.59], [-7.75, 0.54, 30.65], [-5.23, 0.09, 30.2], [-2.79, -0.51, 29.55], [-4.94, -2.26, 29.29], [-4.76, 2.36, 28.49], [-9.07, -0.21, 28.21], [-6.46, -0.63, 27.9], [-1.69, -0.3, 27.15], [-3.82, -2.07, 26.84], [-5.94, 1.6, 26.22], [-7.87, -0.21, 25.75], [-3.43, 1.13, 25.7], [-5.44, -0.69, 25.29], [-7.41, -2.64, 24.65], [-4.81, -2.92, 24.35], [-6.88, 0.92, 23.66], [-8.94, -0.88, 23.33], [-4.19, -0.63, 22.82], [-1.52, -1.08, 22.62], [-5.78, -3.33, 21.92], [-5.92, 0.98, 21.3], [-4.57, 1.75, 19.46], [-7.84, -0.68, 20.46], [-4.69, -0.7, 20.0], [-2.1, -0.9, 20.16], [-6.21, -2.56, 19.48], [-9.65, -4.07, 33.25], [-11.52, -5.9, 32.81], [-6.71, -5.56, 32.88], [-8.79, -1.82, 31.97], [-13.06, -4.07, 31.83], [-8.07, -4.01, 31.05], [-3.33, 1.93, 30.59], [-10.06, -5.84, 30.65], [-7.54, -6.29, 30.2], [-9.72, -2.63, 29.55], [-11.88, -4.39, 29.29], [-7.07, -4.01, 28.49], [-2.14, 1.92, 28.21], [-8.77, -7.01, 27.9], [-8.63, -2.43, 27.15], [-10.75, -4.2, 26.84], [-8.25, -4.78, 26.22], [-10.18, -6.59, 25.75], [-5.74, -5.25, 25.7], [-7.75, -7.07, 25.29], [-4.98, 3.73, 24.83], [-11.68, -5.02, 24.31], [-9.11, -5.28, 23.71], [-1.87, 1.22, 23.43], [-10.89, -2.71, 23.02], [-8.42, -2.95, 22.06], [-3.61, 2.43, 21.99], [-7.66, -5.34, 21.59], [-5.93, -4.99, 19.9], [-9.4, -7.45, 21.24], [-7.72, -6.64, 19.45], [-9.65, -4.39, 20.23], [-12.21, -4.84, 19.87]], "relaxed_positions_A": [[-10.79, -2.41, 7.07], [-9.24, -4.19, 7.48], [-9.24, -1.76, 7.35], [-9.24, -0.67, 9.12], [-10.79, -2.48, 9.47], [-6.16, -4.33, 9.79], [-9.25, -3.18, 11.19], [-9.25, -0.77, 11.53], [-10.79, -2.62, 11.88], [-10.79, -1.5, 13.26], [-9.24, -3.34, 13.6], [-9.24, -0.93, 13.96], [-10.79, -4.04, 15.34], [-10.78, -1.63, 15.68], [-9.24, -3.46, 16.04], [-9.24, -2.35, 17.55], [-10.78, -4.16, 17.67], [-10.77, -1.77, 18.11], [-7.7, -2.41, 7.07], [-6.16, -4.19, 7.48], [-6.16, -1.76, 7.35], [-6.16, -0.67, 9.12], [-7.7, -2.48, 9.47], [-7.7, -0.07, 9.79], [-6.16, -3.18, 11.19], [-6.16, -0.77, 11.53], [-7.7, -2.62, 11.88], [-7.7, -1.5, 13.26], [-6.16, -3.35, 13.6], [-6.16, -0.94, 13.97], [-7.7, -4.05, 15.37], [-7.69, -1.64, 15.66], [-6.16, -3.48, 16.04], [-6.16, -2.34, 17.43], [-7.72, -4.17, 17.71], [-7.7, -1.79, 18.1], [-4.62, -2.41, 7.07], [-7.7, 0.06, 7.48], [-3.08, -1.76, 7.35], [-3.08, -0.67, 9.12], [-4.62, -2.48, 9.47], [-4.62, -0.07, 9.79], [-7.7, 1.07, 11.19], [-3.08, -0.77, 11.53], [-4.62, -2.62, 11.88], [-4.62, -1.5, 13.26], [-7.7, 0.92, 13.61], [-3.08, -0.93, 13.96], [-4.62, -4.05, 15.36], [-4.62, -1.63, 15.69], [-7.7, 0.79, 16.05], [-3.09, -2.37, 17.57], [-4.6, -4.19, 17.71], [-4.62, -1.78, 18.15], [-6.16, 1.84, 7.07], [-4.62, 0.06, 7.48], [-4.62, 2.49, 7.35], [-4.62, 3.59, 9.12], [-6.16, 1.77, 9.47], [-1.54, -0.07, 9.79], [-4.62, 1.07, 11.19], [-4.62, 3.48, 11.53], [-6.16, 1.63, 11.88], [-6.16, 2.75, 13.26], [-4.62, 0.9, 13.6], [-4.62, 3.32, 13.96], [-6.16, 0.21, 15.36], [-6.17, 2.62, 15.67], [-4.63, 0.78, 16.04], [-4.61, 1.93, 17.43], [-6.17, 0.07, 17.73], [-6.16, 2.47, 18.06], [-3.08, 1.84, 7.07], [-1.54, 0.06, 7.48], [-10.79, -6.01, 7.35], [-10.79, -4.92, 9.12], [-3.08, 1.77, 9.47], [-12.33, -4.33, 9.79], [-1.54, 1.07, 11.19], [-10.79, -5.02, 11.53], [-3.08, 1.63, 11.88], [-3.08, 2.75, 13.26], [-1.54, 0.91, 13.6], [-10.79, -5.18, 13.95], [-3.08, 0.2, 15.35], [-3.09, 2.62, 15.68], [-1.55, 0.79, 16.05], [-10.79, -6.6, 17.58], [-3.09, 0.07, 17.69], [-3.07, 2.49, 18.12], [-9.24, -6.67, 7.07], [-12.33, -4.19, 7.48], [-7.7, -6.01, 7.35], [-7.7, -4.92, 9.12], [-9.24, -6.73, 9.47], [-9.25, -4.33, 9.79], [-12.33, -3.18, 11.19], [-7.7, -5.02, 11.53], [-9.25, -6.87, 11.88], [-9.25, -5.76, 13.26], [-12.33, -3.34, 13.59], [-7.7, -5.19, 13.96], [-9.25, -8.3, 15.36], [-9.25, -5.89, 15.65], [-12.34, -3.47, 16.03], [-7.7, -6.57, 17.42], [-9.25, -8.4, 17.73], [-9.25, -6.01, 18.04], [-2.73, -1.89, 33.32], [-4.6, -3.73, 32.89], [-4.42, 0.87, 32.95], [-1.87, 0.36, 32.05], [-6.14, -1.9, 31.91], [-5.77, 2.42, 31.13], [-5.66, -4.4, 30.67], [-7.76, 0.59, 30.73], [-5.24, 0.14, 30.27], [-2.8, -0.46, 29.63], [-4.96, -2.22, 29.37], [-4.77, 2.41, 28.57], [-9.09, -0.16, 28.28], [-6.47, -0.59, 27.98], [-1.71, -0.25, 27.22], [-3.84, -2.03, 26.92], [-5.96, 1.65, 26.29], [-7.89, -0.17, 25.83], [-3.44, 1.17, 25.78], [-5.46, -0.64, 25.37], [-7.44, -2.6, 24.74], [-4.83, -2.87, 24.41], [-6.9, 0.97, 23.73], [-8.96, -0.83, 23.4], [-4.2, -0.62, 22.88], [-1.52, -1.02, 22.67], [-5.82, -3.31, 21.95], [-5.89, 1.05, 21.37], [-4.56, 1.78, 19.49], [-7.82, -0.68, 20.56], [-4.74, -0.66, 20.01], [-2.14, -0.85, 20.21], [-6.21, -2.56, 19.49], [-9.67, -4.02, 33.32], [-11.54, -5.85, 32.89], [-6.73, -5.51, 32.95], [-8.8, -1.77, 32.05], [-13.08, -4.02, 31.91], [-8.09, -3.96, 31.13], [-3.35, 1.97, 30.67], [-10.07, -5.79, 30.73], [-7.56, -6.24, 30.27], [-9.74, -2.59, 29.63], [-11.89, -4.34, 29.37], [-7.09, -3.97, 28.57], [-2.15, 1.96, 28.28], [-8.78, -6.96, 27.98], [-8.64, -2.38, 27.22], [-10.77, -4.15, 26.92], [-8.27, -4.73, 26.29], [-10.2, -6.54, 25.83], [-5.75, -5.2, 25.78], [-7.77, -7.02, 25.37], [-5.01, 3.77, 24.9], [-11.69, -4.98, 24.4], [-9.13, -5.27, 23.76], [-1.93, 1.24, 23.5], [-10.94, -2.7, 23.1], [-8.45, -2.92, 22.21], [-3.61, 2.53, 22.02], [-7.68, -5.33, 21.62], [-5.91, -4.99, 19.93], [-9.45, -7.4, 21.26], [-7.74, -6.59, 19.48], [-9.6, -4.26, 20.25], [-12.2, -4.81, 19.87]], "largest_force_eV_per_A": 0.028}, "notes_on_the_results": {"warnings": ["The joined cell has rearranged, moving an atom of Cu in Cu₆Sn₅ by 2.5 Å, and another search could end elsewhere.", "Alone, the slab of Cu₆Sn₅ has rearranged, moving an atom of Cu by 3.1 Å. Its bare levels are that slab's, and the work is measured against it."]}, "run_times": ["structure search with the learned potential PET-MAD and D3 (174 atoms): 375 s on 16 vCPUs (AMD EPYC).", "r²SCAN+rVV10 relaxation of a slab in our DFT code, 7 runs (66 to 174 atoms): 135 to 1,485 s each on 16 vCPUs (Intel Xeon).", "r²SCAN+rVV10 single point of a slab in our DFT code, 3 runs (174 atoms): 306 to 415 s each on 60 vCPUs (AMD EPYC, Intel Xeon).", "r²SCAN+rVV10 single point of a slab in our DFT code, 4 runs (66 to 108 atoms): 178 to 316 s each on 16 vCPUs (Intel Xeon)."]}